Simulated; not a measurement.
{"formula": "LiErO2", "space_group": "P2_1/c", "property": "Seebeck coefficient against doping and temperature", "of": {"carriers": "holes"}, "method": {"name": "Boltzmann equation at a constant relaxation time, on HSE06's bands without spin–orbit coupling, as our own script fitted them to its levels and r²SCAN's", "program": "Our DFT code and BoltzTraP2 26.3.1", "known_error": "In our only tests with gaps over 1 eV in r²SCAN, on three oxides and TiCoSb, whose gaps reach 2.2 eV, it fell short of all 14 measured coefficients, typically by a third. Those tests were with spin–orbit coupling."}, "notes": ["BoltzTraP2 interpolated the bands from 543 k-points that symmetry leaves distinct, and misses further points near the edges by about 3 meV.", "Each mass is that of one parabolic band with as many holes and the same conductivity or Seebeck coefficient.", "While one sign of carrier conducts, the coefficient depends on how the relaxation time changes with energy, and not on its length. The second set of values has scattering in proportion to the density of states, which in doped crystals missed measurements by more, nearly always falling short, and sometimes had the wrong sign.", "Doping only moves the Fermi level in the static crystal's bands, which is crude at 10²¹ per cm³. Phonon drag and polarons are left out, and whether the crystal can be so doped or so heated isn't calculated.", "The remaining notes are on the crystal's structure and ground state.", "A real form can lie above another if it is made at high pressure or temperature. DFT can also misrank two forms, as r²SCAN puts rutile above anatase, and hcp Co above bcc.", "Er is calculated as trivalent, with its 4f electrons held in the core, so their moment and levels are left out. Its PAW file is pslibrary's, regenerated with an added f projector that was set by agreement with VASP.", "The gap in r²SCAN is usually too narrow, but the 4f levels that are left out, above all Pr's and Tb's, can really lie inside a wide gap, and make the real one narrower still."], "caution": "Some of these results are doubtful; see the notes after them.", "values": {"net_doping_per_cm3": [1e+18, 1e+19, 1e+20, 1e+21], "seebeck_coefficient_microvolt_per_K": {"300 K": [738, 540, 347, 171], "600 K": [810, 611, 413, 216], "900 K": [840, 642, 444, 245]}, "seebeck_coefficient_with_scattering_by_density_of_states_microvolt_per_K": {"300 K": [631, 434, 244, 116], "600 K": [756, 558, 362, 178], "900 K": [803, 605, 407, 212]}, "seebeck_coefficient_by_axis_microvolt_per_K": {"best conducting": {"300 K": [731, 533, 340, 168], "600 K": [806, 608, 410, 212], "900 K": [836, 638, 439, 240]}, "second": {"300 K": [747, 549, 355, 175], "600 K": [810, 612, 413, 214], "900 K": [837, 638, 440, 240]}, "third": {"300 K": [712, 514, 320, 149], "600 K": [879, 681, 484, 303], "900 K": [942, 744, 546, 350]}}, "conductivity_over_relaxation_time_1e18_per_ohm_m_s": {"300 K": [0.019, 0.19, 1.9, 18], "600 K": [0.016, 0.16, 1.6, 15], "900 K": [0.013, 0.13, 1.3, 12]}, "conductivity_over_relaxation_time_by_axis_1e18_per_ohm_m_s": {"best conducting": {"300 K": [0.03, 0.3, 3.0, 28], "600 K": [0.024, 0.24, 2.4, 23], "900 K": [0.019, 0.19, 1.9, 18]}, "second": {"300 K": [0.026, 0.26, 2.6, 26], "600 K": [0.022, 0.22, 2.2, 22], "900 K": [0.018, 0.18, 1.8, 17]}, "third": {"300 K": [0.0013, 0.013, 0.12, 1.0], "600 K": [0.0012, 0.012, 0.12, 1.2], "900 K": [0.0014, 0.014, 0.14, 1.5]}}, "fermi_level_below_the_valence_band_top_eV": {"300 K": [-0.15, -0.09, -0.02, 0.05], "600 K": [-0.36, -0.24, -0.12, 0.01], "900 K": [-0.6, -0.42, -0.24, -0.05]}, "conductivity_mass_in_electron_masses": {"300 K": [1.5, 1.5, 1.5, 1.5], "600 K": [1.8, 1.8, 1.8, 1.8], "900 K": [2.2, 2.2, 2.2, 2.3]}, "seebeck_mass_in_electron_masses": {"300 K": [6.6, 6.7, 6.8, 7.4], "600 K": [5.8, 5.8, 5.8, 5.5], "900 K": [4.9, 4.9, 4.9, 4.7]}, "highest_power_factor_over_relaxation_time_1e10_W_per_m_K2_s": {"300 K": 54, "600 K": 71, "900 K": 73}, "doping_at_that_power_factor_per_cm3": {"300 K": 1e+21, "600 K": 1e+21, "900 K": 1e+21}, "seebeck_coefficient_at_that_power_factor_microvolt_per_K": {"300 K": 171, "600 K": 216, "900 K": 245}, "gap_of_these_bands_eV": 5.8}, "structure": {"cell": {"a": 6.078, "b": 6.09, "c": 6.158, "beta": 119.01}, "sites": [["Li", "4e", 0.2115, 0.1543, 0.4395], ["Er", "4e", 0.2653, 0.6302, 0.5198], ["O", "4e", 0.0453, 0.6091, 0.7361], ["O", "4e", 0.4906, 0.1692, 0.1596]], "relaxed_in": "r²SCAN", "starting_structure": "a measured one from the Crystallography Open Database"}, "ground_state": {"method": "r²SCAN", "program": "our DFT code", "energy_above_hull_meV_per_atom": 13, "magnetic_order_without_4f_moments": "none"}, "notes_on_the_results": {"notes": ["The bands are r²SCAN's, corrected by a fit to HSE06's own levels at 58 k-points. Near the edges the fit misses a point that is left out of it by about 3 meV, on average.", "The bands have a gap of 5.80 eV, against a gap of 4.85 eV in r²SCAN. The 4f electrons of Er are held in the core. That leaves out their moments, which would scatter the carriers, and their levels, which may lie in the gap and trap them.", "Within 0.3 eV of their top, the valence bands have maxima at Γ (one valley), at the zone-boundary point k = (0.5, 0.5, 0) (one valley, 0.08 eV lower), at the zone-boundary point k = (0.5, 0, 0) (one valley, 0.20 eV lower), at a point near k = (0.15, 0.1, 0.07) (2 valleys, 0.25 eV lower) and further off at other points. Here k is in the reciprocal axes of the conventional cell. Valleys with a barrier of under 15 meV between them count as one.", "These bands leave out spin–orbit coupling, which our DFT code can't give with the PAW files that we made to hold 4f in the core. It would change the coefficient wherever it splits or moves a band's edge. In VASP's r²SCAN, the bands have a gap of 4.83 eV with it, and a gap of 4.86 eV without.", "The values without an axis are for grains of all orientations side by side. In so low a symmetry the axes are the conductivity's principal ones, which are found anew at each doping and temperature. It can conduct under 5% as well along the third as it does at best, so the coefficient there is of little use.", "The highest power factor is sought among the dopings of 10¹⁷ to 10²¹ per cm³ that give the coefficient the carriers' own sign, and leave the Fermi level within 0.5 eV of the gap. At 300, 600 and 900 K it is still rising at one of those limits.", "The remaining notes are on the crystal's structure and ground state.", "The crystal lies 13 meV per atom above another structure of this formula, one built by analogy with a form of LiDyO₂, in space group Pnma."]}, "run_times": {"this_property": ["Our DFT code, r²SCAN single point with band energies, 5 runs (16 atoms, 48 k-points): from 5 s (bands at 64 k-points) to 9 s (bands at 133 k-points) on 16 vCPUs (AMD EPYC), summing to 34 s.", "Our DFT code, r²SCAN single point with band energies, 3 runs (16 atoms, 48 k-points): from 9 s (bands at 4 k-points) to 15 s (bands at 10 k-points) on 4 vCPUs (Intel Xeon), summing to 34 s.", "Gaussian-process model of a hybrid's correction to the bands, 3 runs: 5 to 8 s each on 4 vCPUs (Intel Xeon), summing to 20 s.", "Our DFT code, HSE06 single point with band energies, 2 runs (16 atoms, 3×3×3 k-mesh, light settings): 2.5 min (bands at 28 k-points) and 2.9 min (bands at 20 k-points) on 16 vCPUs.", "BoltzTraP2, band interpolation and Boltzmann transport (16 atoms, 11 bands, 543 irreducible k-points): 8 s on 4 vCPUs (Intel Xeon).", "BoltzTraP2, band interpolation and search for valleys (16 atoms, 11 bands, 543 irreducible k-points): 4 s on 4 vCPUs (Intel Xeon).", "Together these used 1.7 vCPU-hours."]}}